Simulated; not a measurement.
{"formula": "Sr2Au2Ga3", "space_group": "C2/m", "property": "plasma frequency and Fermi velocity", "method": {"name": "r²SCAN", "program": "The DFT code and BoltzTraP2 26.3.1", "known_error": "In our tests on 28 metals, its plasma frequencies missed the measured ones by 13% in the median and were mostly too high, most of all in the magnets Fe and FeSn, at 1.7 and 2.6 times the measured."}, "notes": ["BoltzTraP2 interpolated the bands from 2519 irreducible k-points. The sums over the Fermi surface are at 300 K, without spin–orbit coupling. The plasma frequency is Drude's, unscreened. All electrons are taken to have one mean free path λ, which isn't calculated. Correlations that make electrons heavier are left out."], "values": {"plasma_frequency_eV": 3.78, "rms_fermi_velocity_1e5_m_per_s": 6.45, "resistivity_times_mean_free_path_1e-16_ohm_m2": 24.0, "lowest_plasma_frequency_eV": 2.18, "highest_plasma_frequency_eV": 4.76, "resistivity_times_mean_free_path_along_best_axis_1e-16_ohm_m2": 17.1, "resistivity_times_mean_free_path_along_worst_axis_1e-16_ohm_m2": 58.8}, "structure": {"cell": {"a": 11.683, "b": 4.416, "c": 6.798, "beta": 100.54}, "sites": [["Sr", "4i", 0.324, 0, 0.269], ["Au", "4i", 0.4018, 0, 0.8058], ["Ga", "2a", 0, 0, 0], ["Ga", "4i", 0.0676, 0, 0.3797]], "relaxed_in": "r²SCAN", "starting_structure": "a calculated one from the Alexandria database"}, "ground_state": {"method": "r²SCAN", "program": "dft", "energy_above_hull_meV_per_atom": 83, "magnetic_order": "none"}, "notes_on_the_results": {"notes": ["The plasma frequency is 4.76 eV along b, 3.92 at 2° from c and 2.18 at 2° from the normal to the bc plane, with a root mean square of 3.78. On their own k-mesh, these sums have 0.32 states per eV and atom at the Fermi level.", "The resistivity times λ is 17.1 × 10⁻¹⁶ Ω m² along b, 20.1 at 2° from c and 58.8 at 2° from the normal to the bc plane, with a harmonic mean of 24.0."]}, "run_times": {"this_property": ["r²SCAN single point with band energies, 8 runs (7 atoms, 288 k-points): from 6 s (bands at 137 k-points) to 44 s (bands at 1,259 k-points) on 16 vCPUs, summing to 2.8 min.", "BoltzTraP2, band interpolation and Boltzmann transport, 4 runs (7 atoms): from 5 s (5 bands, 137 irreducible k-points) to 36 s (6 bands, 2,519 irreducible k-points) on 4 vCPUs (AMD EPYC), summing to 55 s.", "Together these used 48 vCPU-minutes."]}}